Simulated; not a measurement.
{"formula": "Cs2RbYF6", "space_group": "Fm-3m", "property": "orbital make-up of the electronic states", "method": {"name": "r²SCAN, with Löwdin's projections of the states", "program": "our DFT code", "known_error": "In our tests on 61 crystals, our DFT code and VASP agreed within 0.05 eV on a centre and 1 point on a share nine times in ten, but another choice of orbitals often changes a share by 10 to 60% of itself, and typically moves a centre by 0.1 eV, or by 0.3 for an early metal's d and 0.7 for a metal's p."}, "notes": ["Our DFT code projects the states on free atoms' orbitals, made orthogonal by Löwdin's method, and our own script averages over energy, so counts and shares are approximate.", "A shell's centre is the mean energy of the middle 80% of its filled states, over all its element's atoms, and its marks are the means around their 10% and 90% points. Its count includes its share of the bonds, so a formally empty shell has one too.", "What a shell has below the lowest energy that is counted, as in the 2s bands of N, O and F, is left out, so its count can be short.", "Energies are from the valence-band top, and states are counted down to −12 eV, or −17 for Cs 5p and Rb 4p. A shell may have gaps between its marks, so its centre is a mean and needn't be a level. Weight in a distant band can pull a mark far out, and the centre too.", "The shares of the highest filled and the lowest empty state are means over any states that are degenerate with them. Those within 0.3 eV can differ, since a flatter band nearby can outweigh that state.", "The empty d shell of Cs isn't projected on, so the other atoms' shares take in part of that weight.", "The d shell of Y is wide enough to take in part of the neighbours' states, so its weight in the filled states can be too high.", "These states are calculated without spin–orbit coupling, which would split Cs 5p and Rb 4p.", "The remaining notes are on the crystal's structure and ground state.", "A real form can lie above another if it is made at high pressure or temperature. DFT can also misrank two forms, as r²SCAN puts rutile above anatase, and hcp Co above bcc.", "The gap of a halide in r²SCAN is typically 25 to 35% too narrow, by our tests."], "caution": "Some of these results are doubtful; see the notes after them.", "structure": {"cell": {"a": 9.652}, "sites": [["Cs", "8c", 0.25, 0.25, 0.25], ["Rb", "4a", 0, 0, 0], ["Y", "4b", 0.5, 0.5, 0.5], ["F", "24e", 0.2758, 0, 0]], "relaxed_in": "r²SCAN", "starting_structure": "a measured one from the Crystallography Open Database"}, "values": {"filled_shells": {"Cs 5p": {"electrons_per_atom": 5.9, "centre_eV": -4.81, "lower_mark_eV": -4.9, "upper_mark_eV": -4.7}, "Rb 4p": {"electrons_per_atom": 6.0, "centre_eV": -6.19, "lower_mark_eV": -6.2, "upper_mark_eV": -5.3}, "Y 4d": {"electrons_per_atom": 1.0, "centre_eV": -1.11, "lower_mark_eV": -2.4, "upper_mark_eV": -0.9}, "F 2p": {"electrons_per_atom": 5.7, "centre_eV": -0.52, "lower_mark_eV": -1.2, "upper_mark_eV": -0.1}}, "shares_within_0.3_eV_of_the_valence_band_top_percent": {"F 2p": 97, "the rest": 3}, "shares_within_0.3_eV_of_the_conduction_band_bottom_percent": {"F 2p": 1, "the rest": 99}, "shares_of_the_highest_filled_state_percent": {"F 2p": 94, "the rest": 6}, "shares_of_the_lowest_empty_state_percent": {"the rest": 100}}, "ground_state": {"method": "r²SCAN", "program": "our DFT code", "energy_above_hull_meV_per_atom": 11, "magnetic_order": "none"}, "notes_on_the_results": {"notes": ["The highest energy at which Cs 5p holds most of the states is −4.61 eV, and the next band begins 3.15 eV above that. The highest energy at which Rb 4p holds most of the states is −6.16 eV, and the next band begins 1.15 eV above that.", "The rest of the states lies in shells that aren't named, such as most elements' outer s, or in no orbital, as between the atoms. At the conduction-band bottom it is so large that the named shells are a poor description. Most metals' empty p shells aren't projected on, so their neighbours' counts and shares take in part of that weight.", "The remaining notes are on the crystal's structure and ground state.", "The crystal lies 11 meV per atom above another structure of this formula, one from Alexandria in space group P-1."]}, "run_times": {"this_property": ["Our DFT code, r²SCAN single point with density of states (10 atoms, 5×5×5 k-mesh, 10×10×10 k-mesh for the density of states): 6 s on 16 vCPUs (AMD EPYC)."]}}